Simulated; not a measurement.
{"formula": "Pt7Ge", "space_group": "Fm-3m", "property": "electric field gradients and quadrupole couplings", "method": {"name": "r²SCAN", "program": "dft", "known_error": "These runs use's own PAW data, which differ from the ground state's."}, "notes": ["The gradients are for atoms at rest. Vzz is the tensor's principal value of largest size. A site's number counts its element's sites in the structure's order.", "Spin–orbit coupling is left out, which can move the gradients at and beside Pt. In our tests it moved some heavy elements' by next to nothing, and Bi's in Bi₂Se₃ by over half."], "structure": {"cell": {"a": 7.877}, "sites": [["Pt", "4a", 0, 0, 0], ["Pt", "24d", 0, 0.25, 0.25], ["Ge", "4b", 0.5, 0.5, 0.5]], "relaxed_in": "r²SCAN", "starting_structure": "a calculated one from the Alexandria database"}, "values": {"sites": {"Pt1": {"Vzz_1e21_V_per_m2": 0.0}, "Pt2": {"Vzz_1e21_V_per_m2": 13.1, "asymmetry": 0.28, "Vzz_axis": "along ⟨110⟩ (towards a neighbouring Ge)"}, "Ge": {"Vzz_1e21_V_per_m2": 0.0}}}, "ground_state": {"method": "r²SCAN", "program": "dft", "energy_above_hull_meV_per_atom": 37, "magnetic_order": "none"}, "notes_on_the_results": {"notes": ["By Löwdin's projections in the DFT code, Pt2's d orbitals hold 8.97 electrons, and dxy + dx²−y² − (dxz + dyz)/2 − dz² is −0.01, with z along the axis of Vzz. These counts move charge from anions to cations, so they compare only between sites with like neighbours, and to about 0.03 electron. A positive imbalance makes Vzz more positive, but uneven p orbitals, which aren't counted, often outweigh it.", "The gradient at Pt2 is what is left of large parts that cancel.", "We haven't compared a gradient at Pt2 with measurement, so the known error doesn't cover it."]}, "run_times": {"this_property": ["r²SCAN single point with electric field gradients (8 atoms, 15×15×15 k-mesh): 40 s on 4 vCPUs (Intel Xeon).", "r²SCAN single point with electric field gradients on a coarser k-mesh as a check (8 atoms, 12×12×12 k-mesh): 17 s on 4 vCPUs (Intel Xeon).", "r²SCAN single point (8 atoms, 9×9×9 k-mesh): 9 s on 4 vCPUs (AMD EPYC).", "Together these used 4.4 vCPU-minutes."]}}